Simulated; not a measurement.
{"formula": "La5AuZn4", "space_group": "P4/mmm", "property": "Bader charges", "method": {"name": "r²SCAN, with Bader's analysis of the density", "program": "our DFT code", "known_error": "In our tests on over 100 crystals, our DFT code's and VASP's mean charges of an element differed by 0.01 e in the median, and by about 0.3 e at most, in perchlorates, where our DFT code's match a calculation with all the electrons."}, "notes": ["Sites are numbered by element in the order of the structure's list, and are given only where an element's atoms differ by 0.05 e or more.", "A Bader charge is not an oxidation state: in a salt it's usually smaller, and in an alloy it also counts how the atoms share the space.", "Our own script averages the atoms' charges, and gives any maximum of the density on a bond between two like atoms of a non-metal or metalloid to those atoms.", "Electrons between the atoms, as in an electride, count as an atom's unless the density has a maximum there.", "The values leave out spin–orbit coupling."], "caution": "The crystal's structure or ground state is in some doubt; see the notes after the results.", "structure": {"cell": {"a": 3.769, "c": 18.661}, "sites": [["La", "1a", 0, 0, 0], ["La", "2g", 0, 0, 0.2004], ["La", "2g", 0, 0, 0.3996], ["Au", "1d", 0.5, 0.5, 0.5], ["Zn", "2h", 0.5, 0.5, 0.1005], ["Zn", "2h", 0.5, 0.5, 0.2971]], "relaxed_in": "r²SCAN", "starting_structure": "a calculated one from the Alexandria database"}, "values": {"mean_charges_e": {"La": 1.19, "Au": -1.53, "Zn": -1.11}, "charges_of_unlike_sites_e": {"La1": 1.11, "La2": 1.11, "La3": 1.32}, "mean_basin_volumes_Å3": {"La": 25.1, "Au": 31.3, "Zn": 27.0}}, "ground_state": {"method": "r²SCAN", "program": "our DFT code", "energy_above_hull_meV_per_atom": 7, "magnetic_order": "ferrimagnetic", "kind_of_order_is_decided_in_this_method": false}, "notes_on_the_results": {"notes": ["The remaining notes are on the crystal's structure and ground state.", "The magnetic order is undecided, since a rougher run with opposed spins, which are slight within the atomic spheres, ended near or below parallel spins and wasn't followed up. DFT often gives a metal weak moments that the real one lacks, so this one's may not be real."]}, "run_times": {"this_property": ["Our DFT code, r²SCAN single point with Bader charges (10 atoms, 507 k-points, spin-polarised): 44 s on 16 vCPUs (AMD EPYC)."]}}